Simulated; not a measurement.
{"formula": "C17H11N5O2", "space_group": "P-1", "property": "electric field gradients and quadrupole couplings", "method": {"name": "r²SCAN+rVV10", "program": "dft", "known_error": "In our tests on 74 crystals, 83 quadrupole couplings of various elements lay typically 10% from the measured ones, and within 25% four times in five, though small ones can be far off."}, "notes": ["The gradients are for atoms at rest. Vzz is the tensor's principal value of largest size. A coupling is the size of eQVzz/h, for the isotope's tabulated quadrupole moment Q (Stone, IAEA, INDC(NDS)-0833, 2021). A site's number counts its element's sites in the structure's order.", "Our tests had no ²H, and no ¹⁴N in a molecule. Where water or a CH₃, NH₃ or NH₄ group turns, a measured coupling is an average, and can be far smaller."], "caution": "Some of these results are doubtful; see the notes after them.", "structure": {"cell": {"a": 6.81, "b": 7.52, "c": 14.383, "alpha": 74.25, "beta": 82.62, "gamma": 69.39}, "sites": [["C", "2i", 0.1407, 0.4425, 0.1858], ["C", "2i", 0.1632, 0.7287, 0.056], ["C", "2i", 0.1686, 0.2448, 0.2158], ["C", "2i", 0.1879, 0.5246, 0.0894], ["C", "2i", 0.2403, 0.5532, 0.4712], ["C", "2i", 0.2436, 0.1259, 0.15], ["C", "2i", 0.2431, 0.5361, 0.5701], ["C", "2i", 0.2599, 0.4041, 0.0233], ["C", "2i", 0.2724, 0.3922, 0.4343], ["C", "2i", 0.2744, 0.3545, 0.6333], ["C", "2i", 0.2867, 0.2041, 0.0541], ["C", "2i", 0.2963, 0.213, 0.4983], ["C", "2i", 0.2955, 0.1904, 0.5986], ["C", "2i", 0.2952, 0.9492, 0.7573], ["C", "2i", 0.2996, 0.5009, 0.9267], ["C", "2i", 0.3142, 0.9986, 0.66], ["C", "2i", 0.313, 0.7529, 0.8091], ["H", "2i", 0.0839, 0.5369, 0.2355], ["H", "2i", 0.1073, 0.8222, 0.1062], ["H", "2i", 0.1346, 0.1783, 0.2903], ["H", "2i", 0.2224, 0.663, 0.5967], ["H", "2i", 0.2687, 0.9705, 0.176], ["H", "2i", 0.2802, 0.4091, 0.3571], ["H", "2i", 0.2637, 0.0552, 0.8003], ["H", "2i", 0.2844, 0.3409, 0.7096], ["H", "2i", 0.3132, 0.0872, 0.4712], ["H", "2i", 0.339, 0.1137, 0.0026], ["H", "2i", 0.3408, 0.8847, 0.6223], ["O", "2i", 0.1758, 0.886, 0.4364], ["O", "2i", 0.1993, 0.7535, 0.3173], ["N", "2i", 0.2004, 0.8176, 0.968], ["N", "2i", 0.2037, 0.743, 0.404], ["N", "2i", 0.2675, 0.6985, 0.9062], ["N", "2i", 0.3628, 0.438, 0.8468], ["N", "2i", 0.3709, 0.5949, 0.7741]], "relaxed_in": "r²SCAN+rVV10", "starting_structure": "a measured one from the Crystallography Open Database"}, "values": {"sites": {"C1": {"Vzz_1e21_V_per_m2": 3.22, "asymmetry": 0.22}, "C2": {"Vzz_1e21_V_per_m2": 3.16, "asymmetry": 0.48}, "C3": {"Vzz_1e21_V_per_m2": 3.25, "asymmetry": 0.07}, "C4": {"Vzz_1e21_V_per_m2": 2.37, "asymmetry": 0.31}, "C5": {"Vzz_1e21_V_per_m2": -2.98, "asymmetry": 0.71}, "C6": {"Vzz_1e21_V_per_m2": 3.72, "asymmetry": 0.07}, "C7": {"Vzz_1e21_V_per_m2": 3.33, "asymmetry": 0.27}, "C8": {"Vzz_1e21_V_per_m2": 2.52, "asymmetry": 0.47}, "C9": {"Vzz_1e21_V_per_m2": 3.44, "asymmetry": 0.25}, "C10": {"Vzz_1e21_V_per_m2": 2.99, "asymmetry": 0.15}, "C11": {"Vzz_1e21_V_per_m2": 2.81, "asymmetry": 0.25}, "C12": {"Vzz_1e21_V_per_m2": 3.06, "asymmetry": 0.12}, "C13": {"Vzz_1e21_V_per_m2": 3.32, "asymmetry": 0.19}, "C14": {"Vzz_1e21_V_per_m2": 2.44, "asymmetry": 0.71}, "C15": {"Vzz_1e21_V_per_m2": -2.23, "asymmetry": 0.35}, "C16": {"Vzz_1e21_V_per_m2": 2.97, "asymmetry": 0.33}, "C17": {"Vzz_1e21_V_per_m2": -2.16, "asymmetry": 0.51}, "H1": {"Vzz_1e21_V_per_m2": 2.81, "asymmetry": 0.07, "isotope": "2H", "quadrupole_coupling_size_MHz": 0.195, "highest_NQR_line_MHz": 0.149}, "H2": {"Vzz_1e21_V_per_m2": 2.8, "asymmetry": 0.07, "isotope": "2H", "quadrupole_coupling_size_MHz": 0.193, "highest_NQR_line_MHz": 0.148}, "H3": {"Vzz_1e21_V_per_m2": 2.79, "asymmetry": 0.05, "isotope": "2H", "quadrupole_coupling_size_MHz": 0.193, "highest_NQR_line_MHz": 0.147}, "H4": {"Vzz_1e21_V_per_m2": 2.9, "asymmetry": 0.03, "isotope": "2H", "quadrupole_coupling_size_MHz": 0.2, "highest_NQR_line_MHz": 0.152}, "H5": {"Vzz_1e21_V_per_m2": 2.81, "asymmetry": 0.03, "isotope": "2H", "quadrupole_coupling_size_MHz": 0.194, "highest_NQR_line_MHz": 0.147}, "H6": {"Vzz_1e21_V_per_m2": 2.88, "asymmetry": 0.04, "isotope": "2H", "quadrupole_coupling_size_MHz": 0.199, "highest_NQR_line_MHz": 0.151}, "H7": {"Vzz_1e21_V_per_m2": 2.82, "asymmetry": 0.07, "isotope": "2H", "quadrupole_coupling_size_MHz": 0.195, "highest_NQR_line_MHz": 0.15}, "H8": {"Vzz_1e21_V_per_m2": 2.77, "asymmetry": 0.06, "isotope": "2H", "quadrupole_coupling_size_MHz": 0.192, "highest_NQR_line_MHz": 0.147}, "H9": {"Vzz_1e21_V_per_m2": 2.8, "asymmetry": 0.07, "isotope": "2H", "quadrupole_coupling_size_MHz": 0.194, "highest_NQR_line_MHz": 0.149}, "H10": {"Vzz_1e21_V_per_m2": 2.85, "asymmetry": 0.06, "isotope": "2H", "quadrupole_coupling_size_MHz": 0.197, "highest_NQR_line_MHz": 0.15}, "H11": {"Vzz_1e21_V_per_m2": 2.8, "asymmetry": 0.07, "isotope": "2H", "quadrupole_coupling_size_MHz": 0.194, "highest_NQR_line_MHz": 0.149}, "O1": {"Vzz_1e21_V_per_m2": -21.9, "asymmetry": 0.7, "isotope": "17O", "quadrupole_coupling_size_MHz": 13.6, "highest_NQR_line_MHz": 3.77}, "O2": {"Vzz_1e21_V_per_m2": -22.1, "asymmetry": 0.7, "isotope": "17O", "quadrupole_coupling_size_MHz": 13.7, "highest_NQR_line_MHz": 3.8}, "N1": {"Vzz_1e21_V_per_m2": -10.2, "asymmetry": 0.61, "Vzz_axis": "at 39° to its shortest bond (to C)", "isotope": "14N", "quadrupole_coupling_size_MHz": 5.02, "highest_NQR_line_MHz": 4.54}, "N2": {"Vzz_1e21_V_per_m2": -2.42, "asymmetry": 0.19, "Vzz_axis": "at 61° to its shortest bond (to O)", "isotope": "14N", "quadrupole_coupling_size_MHz": 1.19, "highest_NQR_line_MHz": 0.951}, "N3": {"Vzz_1e21_V_per_m2": -5.39, "asymmetry": 0.82, "Vzz_axis": "at 90° to its shortest bond (to N)", "isotope": "14N", "quadrupole_coupling_size_MHz": 2.67, "highest_NQR_line_MHz": 2.54}, "N4": {"Vzz_1e21_V_per_m2": -8.56, "asymmetry": 0.53, "Vzz_axis": "at 42° to its shortest bond (to C)", "isotope": "14N", "quadrupole_coupling_size_MHz": 4.23, "highest_NQR_line_MHz": 3.73}, "N5": {"Vzz_1e21_V_per_m2": -9.38, "asymmetry": 0.37, "Vzz_axis": "at 43° to its shortest bond (to C)", "isotope": "14N", "quadrupole_coupling_size_MHz": 4.64, "highest_NQR_line_MHz": 3.91}}}, "ground_state": {"method": "r²SCAN+rVV10", "program": "dft", "energy_above_hull_meV_per_atom": 351, "magnetic_order": "none"}, "notes_on_the_results": {"notes": ["By Löwdin's projections, N1's p orbital along the axis of Vzz holds 1.57 electrons, and the two across it 1.09 each on average; N4's p orbital along the axis of Vzz holds 1.54 electrons, and the two across it 1.11 each on average; N5's p orbital along the axis of Vzz holds 1.55 electrons, and the two across it 1.10 each on average. These counts move charge from anions to cations, so they compare only between sites with like neighbours, and to about 0.03 electron. In our tests such counts followed large changes of a gradient, but not always those of about 10%.", "Where the asymmetry is near 1, Vzz's sign and axis say little.", "The remaining notes are on the crystal's structure and ground state.", "In our tests on crystals of molecules, so narrow a gap in r²SCAN+rVV10 was typically 25 to 40% narrower than HSE06's, which may itself be too narrow."]}, "run_times": {"this_property": ["r²SCAN+rVV10 single point with electric field gradients (70 atoms, 72 k-points): 42 s on 16 vCPUs (AMD EPYC).", "r²SCAN+rVV10 single point (70 atoms, 72 k-points): 55 s on 16 vCPUs (AMD EPYC).", "Together these used 26 vCPU-minutes."]}}